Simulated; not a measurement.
{"formula": "C12H12NaO12Sm", "space_group": "C222_1", "property": "orbital make-up of the electronic states", "method": {"name": "r²SCAN+rVV10, with Löwdin's projections of the states", "program": "our DFT code", "known_error": "In our tests on 61 crystals, our DFT code and VASP agreed within 0.05 eV on a centre and 1 point on a share nine times in ten, but another choice of orbitals often changes a share by 10 to 60% of itself, and typically moves a centre by 0.1 eV, or by 0.3 for an early metal's d and 0.7 for a metal's p."}, "notes": ["Our DFT code projects the states on free atoms' orbitals, made orthogonal by Löwdin's method, and our own script averages over energy, so counts and shares are approximate.", "A shell's centre is the mean energy of the middle 80% of its filled states, over all its element's atoms, and its marks are the means around their 10% and 90% points. Its count includes its share of the bonds, so a formally empty shell has one too.", "What a shell has below the lowest energy that is counted, as in the 2s bands of N, O and F, is left out, so its count can be short.", "Energies are from the valence-band top, and states are counted down to −12 eV. A shell may have gaps between its marks, so its centre is a mean and needn't be a level. Weight in a distant band can pull a mark far out, and the centre too.", "The shares of the highest filled and the lowest empty state are means over any states that are degenerate with them. Those within 0.3 eV can differ, since a flatter band nearby can outweigh that state.", "The rest of the states lies in shells that aren't named, such as most elements' outer s, or in no orbital, as between the atoms. Most metals' empty p shells aren't projected on, so their neighbours' counts and shares take in part of that weight.", "The d shell of Sm is wide enough to take in part of the neighbours' states, so its weight in the filled states can be too high.", "The remaining notes are on the crystal's structure and ground state.", "Sm is calculated as trivalent, with its 4f electrons held in the core, so their moment and levels are left out. Its PAW file is pslibrary's, regenerated with an added f projector that was set by agreement with VASP.", "Sm's empty 4f level may really lie below the conduction band, and narrow the gap.", "The gap in r²SCAN+rVV10 is usually too narrow, unless a real 4f level lies inside it."], "structure": {"cell": {"a": 6.821, "b": 30.439, "c": 7.487}, "sites": [["Na", "4b", 0, 0.1398, 0.25], ["Sm", "4b", 0, 0.6946, 0.25], ["H", "8c", 0.1186, 0.1042, 0.5967], ["H", "8c", 0.1085, 0.0996, 0.9113], ["H", "8c", 0.1127, 0.3483, 0.3759], ["H", "8c", 0.2221, 0.2891, 0.2281], ["H", "8c", 0.1866, 0.0322, 0.7664], ["H", "8c", 0.1866, 0.0495, 0.2368], ["C", "4b", 0, 0.4139, 0.25], ["C", "4b", 0, 0.4629, 0.25], ["C", "4b", 0, 0.5541, 0.25], ["C", "4b", 0, 0.6028, 0.25], ["C", "8c", 0.0913, 0.2852, 0.3112], ["C", "8c", 0.1044, 0.2422, 0.4131], ["C", "8c", 0.1773, 0.4687, 0.7425], ["C", "8c", 0.1769, 0.4859, 0.2589], ["O", "8c", 0.009, 0.101, 0.5156], ["O", "8c", 0.0383, 0.2414, 0.5687], ["O", "8c", 0.0795, 0.3198, 0.4375], ["O", "8c", 0.1595, 0.3937, 0.2804], ["O", "8c", 0.1615, 0.3764, 0.7489], ["O", "8c", 0.1774, 0.2093, 0.3343]], "relaxed_in": "r²SCAN+rVV10", "starting_structure": "a measured one from the Crystallography Open Database"}, "values": {"filled_shells": {"Sm 5d": {"electrons_per_atom": 1.2, "centre_eV": -4.03, "lower_mark_eV": -7.8, "upper_mark_eV": -1.2}, "H 1s": {"electrons_per_atom": 0.5, "centre_eV": -5.86, "lower_mark_eV": -9.1, "upper_mark_eV": -2.4}, "C 2p": {"electrons_per_atom": 2.4, "centre_eV": -4.92, "lower_mark_eV": -9.3, "upper_mark_eV": -0.8}, "O 2p": {"electrons_per_atom": 4.8, "centre_eV": -3.4, "lower_mark_eV": -7.4, "upper_mark_eV": -1.0}}, "shares_within_0.3_eV_of_the_valence_band_top_percent": {"C 2p": 96, "O 2p": 3}, "shares_within_0.3_eV_of_the_conduction_band_bottom_percent": {"C 2p": 73, "O 2p": 21, "H 1s": 1, "Sm 5d": 1, "the rest": 4}, "shares_of_the_highest_filled_state_percent": {"C 2p": 99, "O 2p": 1}, "shares_of_the_lowest_empty_state_percent": {"C 2p": 73, "O 2p": 21, "H 1s": 2, "Sm 5d": 1, "the rest": 4}}, "ground_state": {"method": "r²SCAN+rVV10", "program": "our DFT code", "energy_above_hull_meV_per_atom": 138, "magnetic_order_without_4f_moments": "none"}, "run_times": {"this_property": ["Our DFT code, r²SCAN+rVV10 single point with density of states (76 atoms, 4×4×4 k-mesh, 648-point k-mesh for the density of states): 11 min on 16 vCPUs (AMD EPYC)."]}}